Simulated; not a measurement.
{"material": "amorphous SiO₂/largely crystalline HfO₂ with an oxide layer of 50% Ta and 50% V", "family": "dipole layers between amorphous silica and largely crystalline hafnia", "design": {"dopant": "Ta", "codopant": "V", "share": 50}, "added_cations_1e14_per_cm2": {"Ta": 3.63, "V": 3.63}, "method": "Learned potentials made this structure. NEP89 quenched the two films, and PET-MAD relaxed them, and then, with every mass set to 25 u, melted the middle of the stack at 5000 K, held it at 3200 K for 4.5 ps, cooled it to 1400 K in 9 ps and then to 100 K, and relaxed it. r²SCAN at 500 eV (PAW, Γ point, dipole correction) then relaxed it for up to 12 steps, towards 0.12 eV/Å. Atoms tagged 0 stayed where the potentials put them, and those tagged 2 moved as one body. The undoped stacks' and crystalline oxides' values were calculated beforehand in the DFT code, with the same PAW files. A threshold shift is the vacuum step of a blank, which is the same stack with a layer of HfO₂, less this stack's.", "check_against_measurements": "This method missed its check: for six elements, differences between mean shifts were 0.32 V off, where 0.25 was allowed and predicting no change gives 0.44. That supports a large change's direction, and not its size. The other quantities are unchecked. No measured shift was compared for V.", "limits": "There is no silicon channel, gate metal or fixed charge, and the layer was put at the interface by hand. The potentials have no explicit long-range electrostatics. PET-MAD's energies favour large dipoles more than r²SCAN's do, so it probably exaggerates differences between layers. The slab's free faces can set its gap. The melt's height is fixed by an assumed volume for each oxide, which the added thickness mostly repeats.", "note": "This is one small glass. Its step scatters from glass to glass by 0.6 to 1.2 V, depending on the layer, so only the mean of many is a prediction. A state's shares are as the DFT code divides it among the atoms, and another division would give other shares.", "zero_of_the_shifts": "The blank only adds HfO₂ to HfO₂, which should shift nothing, yet its vacuum step lies 0.26 ± 0.05 V from that of the stack with no layer, for an unknown cause. So the zero of these shifts is unsure by about that much, and those from the blank were mostly more negative than the measured ones.", "threshold_shift_of_all_cells_V": {"mean": -0.324, "standard_error": 0.056, "cells": 124, "mean_from_the_stack_with_no_layer": -0.07}, "r2SCAN": {"vacuum_step_hafnia_less_silica_eV": -0.832, "slab_gap_eV": 2.053, "highest_filled_state_shares": {"O": 0.96, "Si": 0.0, "Hf": 0.04, "V": 0.0, "Ta": 0.0}, "lowest_empty_state_shares": {"O": 0.27, "Si": 0.0, "Hf": 0.01, "V": 0.64, "Ta": 0.07}, "threshold_shift_V": -1.091, "largest_force_left_eV_per_angstrom": 0.075, "dopants": {"Ta": {"effective_coordination_number": 4.74, "oxygen_bond_angstrom": 1.922, "share_of_its_oxygens_on_Si": 0.26, "share_of_its_oxygens_on_Hf": 0.53}, "V": {"effective_coordination_number": 3.77, "oxygen_bond_angstrom": 1.73, "share_of_its_oxygens_on_Si": 0.06, "share_of_its_oxygens_on_Hf": 0.56}}, "Si_O_Si_bridges": 45, "oxygens_on_one_Si": 6, "O_O_bonds": 0}, "structure_from_the_learned_potentials": {"cell_angstrom": [10.5, 10.5, 30.0], "elements": "O O O O O Si O Si O O O O Si O Si O Si O Si O O O O Si O Si Si Si O Si O O O Si O Si Si O Si Si O O Si O O Si O Si O O O O O O O Si Si O O O O Si O O O O O O Si O O Si O O O O Hf O Hf Hf Hf Hf O O O O O O O Hf O O O O O O Hf O Hf Hf O O O O O O Hf O O O O Hf O Hf O O O Hf O Hf O O O O Hf O O O O O Hf Hf Hf O O Hf Hf O O Hf O Hf Hf Hf O O V V Ta Ta Ta O O O O O O V O O V O O O O O O O Ta O O O", "tags": "1110100010101001100111111110100100011111110100100011001110100000010000101121112222212122212111212212111121221121212122222211221222121111121121121111111111111111111111111111", "positions_angstrom": [[5.468, 0.433, 10.863], [2.296, 7.963, 10.101], [5.267, 7.341, 11.018], [7.817, 4.798, 8.077], [1.356, 5.938, 11.042], [1.522, 1.25, 6.326], [5.402, 3.393, 7.82], [4.64, 0.647, 6.457], [7.085, 10.181, 13.1], [2.52, 8.545, 5.506], [3.978, 4.54, 9.886], [1.077, 5.396, 6.807], [4.996, 10.312, 9.412], [9.558, 6.74, 8.038], [8.636, 4.002, 6.921], [9.374, 1.288, 9.617], [4.819, 7.673, 12.544], [3.071, 0.876, 6.212], [10.462, 2.067, 8.679], [4.755, 9.308, 12.816], [3.269, 7.217, 12.54], [7.387, 6.735, 9.491], [5.659, 1.633, 13.148], [10.438, 5.246, 11.387], [0.359, 1.464, 11.779], [1.983, 7.339, 11.542], [5.662, 0.132, 12.475], [1.106, 8.886, 6.223], [9.547, 6.098, 12.4], [4.436, 5.568, 5.825], [0.708, 10.421, 5.763], [0.854, 2.962, 9.711], [4.964, 9.688, 5.824], [10.241, 6.297, 6.619], [1.336, 2.779, 5.72], [8.225, 9.228, 12.518], [6.663, 2.79, 12.493], [8.068, 2.134, 11.866], [4.071, 3.755, 11.307], [9.322, 1.202, 11.268], [2.645, 2.954, 14.66], [9.491, 5.04, 10.096], [2.011, 4.146, 6.353], [0.889, 7.989, 12.568], [1.316, 8.785, 7.85], [4.153, 4.334, 8.305], [2.859, 2.636, 11.38], [5.995, 3.208, 6.296], [0.04, 7.7, 5.841], [4.352, 5.691, 7.446], [9.226, 10.166, 11.708], [8.802, 8.439, 13.808], [7.597, 3.036, 6.19], [9.241, 5.176, 5.951], [3.387, 10.046, 9.502], [1.233, 2.718, 11.253], [6.581, 7.874, 10.24], [9.753, 3.099, 7.662], [7.593, 8.263, 11.427], [5.626, 4.54, 5.431], [3.855, 8.33, 7.745], [4.02, 8.399, 6.115], [4.667, 7.1, 5.379], [5.421, 1.825, 5.692], [1.115, 1.322, 7.871], [6.067, 9.069, 9.264], [2.792, 3.655, 7.706], [5.012, 0.698, 8.041], [2.661, 8.774, 8.767], [3.067, 4.83, 5.311], [5.645, 3.354, 11.343], [8.626, 5.834, 9.006], [9.109, 4.624, 18.779], [3.537, 2.902, 20.051], [2.226, 2.092, 24.688], [7.224, 10.013, 16.526], [4.438, 9.717, 20.632], [4.994, 8.137, 17.491], [7.476, 8.49, 24.261], [2.224, 5.903, 23.166], [0.475, 8.491, 24.264], [0.476, 3.239, 24.263], [7.476, 7.017, 22.873], [7.687, 2.756, 20.381], [0.475, 9.741, 22.679], [6.49, 9.566, 19.41], [0.476, 1.768, 22.873], [5.726, 7.345, 24.687], [0.476, 4.491, 22.68], [8.47, 8.608, 15.928], [9.223, 9.784, 24.634], [5.83, 5.552, 21.017], [9.991, 2.69, 16.826], [9.547, 8.062, 17.578], [9.224, 2.092, 24.687], [8.68, 1.009, 18.417], [3.976, 8.49, 24.264], [7.474, 1.767, 22.873], [7.482, 0.848, 20.172], [5.725, 5.903, 23.165], [2.081, 7.83, 17.651], [9.058, 8.557, 20.198], [5.504, 8.222, 21.327], [9.673, 10.48, 16.125], [2.225, 7.343, 24.689], [0.812, 7.656, 19.931], [5.724, 0.654, 23.162], [9.225, 7.343, 24.688], [5.672, 0.754, 21.12], [2.43, 5.799, 20.841], [3.973, 4.489, 22.682], [0.272, 9.615, 20.557], [7.475, 9.74, 22.677], [5.821, 6.369, 17.596], [3.973, 9.74, 22.68], [8.86, 5.991, 14.819], [2.223, 9.785, 24.637], [2.224, 0.654, 23.164], [0.476, 7.018, 22.874], [9.225, 0.655, 23.162], [5.725, 2.094, 24.688], [5.724, 4.535, 24.639], [3.704, 5.368, 15.244], [8.844, 6.09, 20.944], [7.475, 3.239, 24.264], [3.975, 1.767, 22.874], [2.23, 0.228, 21.012], [3.975, 7.016, 22.877], [7.473, 4.49, 22.68], [2.222, 4.534, 24.64], [7.26, 7.846, 20.696], [9.225, 5.904, 23.164], [0.866, 9.32, 16.975], [5.823, 6.828, 13.556], [3.936, 5.889, 18.704], [2.38, 1.481, 19.408], [4.004, 4.732, 20.482], [9.225, 4.533, 24.636], [7.289, 6.71, 18.977], [5.479, 10.029, 17.533], [5.726, 9.785, 24.636], [7.521, 4.63, 20.292], [9.738, 6.739, 19.104], [3.975, 3.239, 24.264], [2.078, 2.498, 17.564], [0.648, 2.719, 19.716], [2.473, 7.002, 19.127], [6.092, 2.972, 17.432], [3.026, 1.725, 16.078], [10.441, 6.966, 13.91], [0.235, 3.733, 18.289], [7.002, 7.23, 16.041], [0.49, 3.895, 12.096], [6.125, 1.581, 18.395], [1.882, 0.24, 16.013], [6.165, 4.311, 18.628], [0.941, 5.493, 18.397], [2.801, 4.676, 14.154], [1.281, 5.643, 14.199], [3.251, 8.19, 19.927], [8.819, 1.356, 16.828], [4.569, 2.991, 16.78], [3.864, 0.174, 18.818], [6.993, 4.049, 13.504], [9.294, 0.463, 21.031], [0.865, 10.35, 18.756], [6.29, 4.893, 16.119], [0.212, 8.142, 15.384], [7.02, 5.678, 14.594], [4.482, 0.554, 16.084], [7.422, 2.346, 16.336], [3.752, 4.629, 12.656]]}, "structure_after_r2SCAN": {"cell_angstrom": [10.5, 10.5, 30.0], "elements": "O O O O O Si O Si O O O O Si O Si O Si O Si O O O O Si O Si Si Si O Si O O O Si O Si Si O Si Si O O Si O O Si O Si O O O O O O O Si Si O O O O Si O O O O O O Si O O Si O O O O Hf O Hf Hf Hf Hf O O O O O O O Hf O O O O O O Hf O Hf Hf O O O O O O Hf O O O O Hf O Hf O O O Hf O Hf O O O O Hf O O O O O Hf Hf Hf O O Hf Hf O O Hf O Hf Hf Hf O O V V Ta Ta Ta O O O O O O V O O V O O O O O O O Ta O O O", "tags": "1110100010101001100111111110100100011111110100100011001110100000010000101121112222212122212111212212111121221121212122222211221222121111121121121111111111111111111111111111", "positions_angstrom": [[5.476, 0.446, 10.834], [2.253, 7.978, 10.092], [5.202, 7.379, 10.951], [7.817, 4.798, 8.077], [1.315, 5.96, 11.046], [1.522, 1.25, 6.326], [5.402, 3.393, 7.82], [4.64, 0.647, 6.457], [7.054, 10.215, 13.072], [2.52, 8.545, 5.506], [3.956, 4.562, 9.876], [1.077, 5.396, 6.807], [4.996, 10.311, 9.397], [9.558, 6.74, 8.038], [8.636, 4.002, 6.921], [9.364, 1.306, 9.612], [4.762, 7.708, 12.485], [3.071, 0.876, 6.212], [10.462, 2.067, 8.679], [4.723, 9.34, 12.775], [3.206, 7.27, 12.522], [7.376, 6.727, 9.484], [5.626, 1.661, 13.12], [10.408, 5.25, 11.39], [0.339, 1.481, 11.781], [1.913, 7.376, 11.533], [5.628, 0.164, 12.449], [1.106, 8.886, 6.223], [9.486, 6.095, 12.378], [4.436, 5.568, 5.825], [0.708, 10.421, 5.763], [0.856, 2.958, 9.712], [4.964, 9.688, 5.824], [10.241, 6.297, 6.619], [1.336, 2.779, 5.72], [8.17, 9.26, 12.451], [6.639, 2.812, 12.467], [8.05, 2.152, 11.854], [4.054, 3.786, 11.297], [9.306, 1.229, 11.259], [2.504, 3.092, 14.496], [9.484, 5.023, 10.084], [2.011, 4.146, 6.353], [0.8, 8.028, 12.528], [1.316, 8.785, 7.85], [4.153, 4.334, 8.305], [2.852, 2.658, 11.391], [5.995, 3.208, 6.296], [0.04, 7.7, 5.841], [4.352, 5.691, 7.446], [9.198, 10.187, 11.672], [8.704, 8.438, 13.727], [7.597, 3.036, 6.19], [9.241, 5.176, 5.951], [3.391, 10.038, 9.508], [1.225, 2.731, 11.259], [6.541, 7.874, 10.188], [9.753, 3.099, 7.662], [7.533, 8.304, 11.368], [5.626, 4.54, 5.431], [3.855, 8.33, 7.745], [4.02, 8.399, 6.115], [4.667, 7.1, 5.379], [5.421, 1.825, 5.692], [1.115, 1.322, 7.871], [6.063, 9.076, 9.211], [2.792, 3.655, 7.706], [5.012, 0.698, 8.041], [2.661, 8.774, 8.767], [3.067, 4.83, 5.311], [5.623, 3.367, 11.312], [8.626, 5.834, 9.006], [8.84, 4.814, 18.637], [3.276, 3.107, 19.885], [1.938, 2.329, 24.512], [6.985, 10.118, 16.379], [4.16, 9.937, 20.476], [4.785, 8.284, 17.292], [7.188, 8.727, 24.086], [1.936, 6.14, 22.99], [0.187, 8.728, 24.088], [0.188, 3.476, 24.088], [7.188, 7.254, 22.698], [7.454, 2.951, 20.198], [0.187, 9.978, 22.503], [6.216, 9.753, 19.255], [0.188, 2.005, 22.698], [5.438, 7.582, 24.512], [0.188, 4.728, 22.505], [8.255, 8.749, 15.812], [8.935, 10.021, 24.459], [5.558, 5.788, 20.845], [9.729, 2.828, 16.693], [9.303, 8.24, 17.45], [8.936, 2.329, 24.511], [8.397, 1.109, 18.248], [3.688, 8.726, 24.089], [7.186, 2.004, 22.697], [7.203, 1.052, 20.023], [5.437, 6.14, 22.99], [1.865, 8.016, 17.506], [8.787, 8.739, 20.051], [5.233, 8.459, 21.195], [9.438, 10.597, 15.944], [1.937, 7.58, 24.514], [0.56, 7.868, 19.764], [5.436, 0.891, 22.987], [8.937, 7.58, 24.513], [5.385, 0.98, 20.94], [2.16, 6.003, 20.656], [3.685, 4.726, 22.506], [-0.009, 9.824, 20.394], [7.187, 9.977, 22.502], [5.58, 6.507, 17.431], [3.685, 9.976, 22.504], [8.791, 6.023, 14.804], [1.935, 10.022, 24.462], [1.936, 0.891, 22.988], [0.188, 7.255, 22.699], [8.937, 0.892, 22.986], [5.437, 2.331, 24.512], [5.436, 4.772, 24.464], [3.66, 5.464, 15.199], [8.574, 6.284, 20.789], [7.187, 3.476, 24.088], [3.687, 2.004, 22.699], [1.954, 0.438, 20.836], [3.687, 7.253, 22.702], [7.185, 4.727, 22.505], [1.934, 4.771, 24.465], [6.965, 8.044, 20.526], [8.938, 6.141, 22.989], [0.656, 9.517, 16.833], [5.76, 6.847, 13.463], [3.692, 6.08, 18.548], [2.121, 1.688, 19.236], [3.738, 4.932, 20.325], [8.937, 4.77, 24.461], [7.012, 6.886, 18.808], [5.25, 10.173, 17.381], [5.438, 10.022, 24.461], [7.253, 4.824, 20.168], [9.486, 6.928, 18.977], [3.687, 3.476, 24.089], [1.841, 2.651, 17.381], [0.393, 2.916, 19.554], [2.233, 7.19, 18.978], [5.846, 3.145, 17.298], [2.821, 1.859, 15.933], [10.34, 7.023, 13.889], [-0.046, 3.928, 18.138], [6.825, 7.311, 15.887], [0.482, 3.909, 12.095], [5.873, 1.758, 18.266], [1.669, 0.387, 15.819], [5.883, 4.466, 18.516], [0.686, 5.678, 18.23], [2.753, 4.805, 14.082], [1.23, 5.738, 14.154], [3.027, 8.376, 19.766], [8.58, 1.488, 16.671], [4.324, 3.154, 16.651], [3.597, 0.372, 18.627], [6.961, 4.073, 13.464], [9.024, 0.675, 20.855], [0.591, 10.546, 18.588], [6.196, 4.94, 16.05], [0.08, 8.231, 15.316], [6.952, 5.724, 14.538], [4.286, 0.711, 15.912], [7.164, 2.423, 16.202], [3.741, 4.711, 12.606]]}, "run_times": ["melt and quench of 2 cells with the learned potential PET-MAD, 64 runs (172 atoms): 1,992 to 7,139 s each on 4 vCPUs (AMD EPYC, Intel Xeon).", "r²SCAN relaxation, 128 runs (172 atoms): 123 to 1,000 s each on 16 vCPUs (AMD EPYC, Intel Xeon).", "HSE06 single point, 4 runs (172 atoms): 624 to 1,039 s each on 16 vCPUs (AMD EPYC, Intel Xeon)."]}